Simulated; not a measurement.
{"formula": "MnCO3", "space_group": "P2/c", "property": "electric field gradients and quadrupole couplings", "method": {"name": "r²SCAN+U (U = 1.7 eV on Mn)", "program": "dft", "known_error": "In our tests on 74 crystals, none a known magnet or with a U, 83 quadrupole couplings lay typically 10% from the measured ones, but small ones can be far off, and in four salts with nearly degenerate d orbitals Fe's Mössbauer splittings were mostly 1.6 to 3 times too large."}, "notes": ["The gradients are for atoms at rest. Vzz is the tensor's principal value of largest size. A coupling is the size of eQVzz/h, for the isotope's tabulated quadrupole moment Q (Stone, IAEA, INDC(NDS)-0833, 2021). A site's number counts its element's sites in the structure's order.", "The gradients are those of the magnetic state, whose order, uneven filling of the orbitals or slight distortion can give a site a gradient or an asymmetry that the structure's symmetry forbids. Where it makes a site's atoms differ, the largest is given. An NQR line leaves out the hyperfine field of that order, which would split it.", "The remaining notes are on the crystal's structure and ground state.", "A real form can lie above another if it is made at high pressure or temperature. DFT can also misrank two forms, as r²SCAN puts rutile above anatase, and hcp Co above bcc.", "In our tests on oxides of divalent Mn or Ni, the gap in r²SCAN with a U was mostly too narrow, by up to 1.8 eV.", "r²SCAN+U can choose the wrong magnetic order, or give one to a crystal that really has none."], "caution": "Some of these results are doubtful; see the notes after them.", "values": {"sites": {"Mn": {"Vzz_1e21_V_per_m2": 2.38, "asymmetry": 0.87, "Vzz_axis": "along b", "isotope": "55Mn", "quadrupole_coupling_size_MHz": 19.0, "highest_NQR_line_MHz": 5.14}, "C": {"Vzz_1e21_V_per_m2": 2.93, "asymmetry": 0.03}, "O1": {"Vzz_1e21_V_per_m2": 12.0, "asymmetry": 0.99, "isotope": "17O", "quadrupole_coupling_size_MHz": 7.42, "highest_NQR_line_MHz": 1.97}, "O2": {"Vzz_1e21_V_per_m2": 12.2, "asymmetry": 0.92, "isotope": "17O", "quadrupole_coupling_size_MHz": 7.55, "highest_NQR_line_MHz": 2.02}}}, "structure": {"cell": {"a": 3.81, "b": 4.796, "c": 6.105, "beta": 106.09}, "sites": [["Mn", "2e", 0, 0.1864, 0.25], ["C", "2f", 0.5, 0.6858, 0.25], ["O", "2f", 0.5, 0.4174, 0.25], ["O", "4g", 0.2365, 0.1789, 0.6158]], "relaxed_in": "r²SCAN+U (U = 1.7 eV on Mn)", "starting_structure": "a calculated one from the Open Quantum Materials Database"}, "ground_state": {"method": "r²SCAN+U", "program": "dft", "energy_above_hull_meV_per_atom": 35, "magnetic_order": "antiferromagnetic"}, "notes_on_the_results": {"notes": ["By Löwdin's projections, Mn's d orbitals hold 5.19 electrons, and dxy + dx²−y² − (dxz + dyz)/2 − dz² is +0.01, with z along the axis of Vzz. These counts move charge from anions to cations, so they compare only between sites with like neighbours, and to about 0.03 electron. A positive imbalance makes Vzz more positive, but uneven p orbitals, which aren't counted, often outweigh it.", "Where the asymmetry is near 1, Vzz's sign and axis say little.", "The remaining notes are on the crystal's structure and ground state.", "The crystal's relaxation began in space group P-1 with 10 atoms in the primitive cell, and ended within 0.03 Å of the higher symmetry of space group P2/c.", "The crystal lies 35 meV per atom above another structure of this formula, a measured one (COD 2101387) in space group R-3c."]}, "run_times": {"this_property": ["r²SCAN+U single point with electric field gradients (20 atoms, 160 k-points, spin-polarised): 17 s on 16 vCPUs (Intel Xeon).", "r²SCAN+U single point (20 atoms, 160 k-points, spin-polarised): 13 s on 16 vCPUs (AMD EPYC).", "Together these used 8.0 vCPU-minutes."]}}